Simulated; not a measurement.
{"formula": "Cs4Y3PaS8", "space_group": "R-3m", "property": "orbital make-up of the electronic states", "method": {"name": "r²SCAN+rVV10, with Löwdin's projections of the states", "program": "our DFT code", "known_error": "In our tests on 61 crystals, our DFT code and VASP agreed within 0.05 eV on a centre and 1 point on a share nine times in ten, but another choice of orbitals often changes a share by 10 to 60% of itself, and typically moves a centre by 0.1 eV, or by 0.3 for an early metal's d and 0.7 for a metal's p."}, "notes": ["Our DFT code projects the states on free atoms' orbitals, made orthogonal by Löwdin's method, and our own script averages over energy, so counts and shares are approximate.", "A shell's centre is the mean energy of the middle 80% of its filled states, over all its element's atoms, and its marks are the means around their 10% and 90% points. Its count includes its share of the bonds, so a formally empty shell has one too.", "Energies are from the Fermi level, and states are counted down to −12 eV, or −17 for Cs 5p, Y 4d, Pa 6d and S 3p. A shell may have gaps between its marks, so its centre is a mean and needn't be a level. Weight in a distant band can pull a mark far out, and the centre too.", "In reality the 5f states of Pa are much changed by spin–orbit coupling and by correlation, which are left out, so their figures are only a rough guide.", "Densities of states are of both spins, and are converged to about 5%, except beside narrow peaks and in dips. Those at the Fermi level are averaged over about 0.1 eV, so beside a steep edge they take in its tail.", "The empty d shell of Cs isn't projected on, though those of Ca, Sr and Ba are. So the other atoms' figures take in part of that weight, and can read up to about a fifth higher than they would beside one of those three.", "The rest of the states lies in shells that aren't named, such as most elements' outer s, or in no orbital, as between the atoms. Most metals' empty p shells aren't projected on, so their neighbours' counts and shares take in part of that weight.", "The d shells of Y and Pa are wide enough to take in part of the neighbours' states, so their weight in the filled states and at the Fermi level can be too high.", "These states are calculated without spin–orbit coupling, which would split Cs 5p.", "The remaining notes are on the crystal's structure and ground state.", "Few compounds of Pa have been made, so a missing competing phase is likelier than usual.", "A partly filled 5f shell has several states in r²SCAN, and a calculation can end in one that is up to 0.1 eV per atom above the lowest, with another gap and another ranking of the magnetic orders.", "r²SCAN+rVV10 can give a metal moments that are too large, or that the real one lacks, and can choose the wrong order."], "caution": "The crystal's structure or ground state is in some doubt; see the notes after the results.", "structure": {"cell": {"a": 8.129, "c": 24.11}, "sites": [["Cs", "3a", 0, 0, 0], ["Cs", "9e", 0.5, 0, 0], ["Y", "9d", 0.5, 0, 0.5], ["Pa", "3b", 0, 0, 0.5], ["S", "6c", 0, 0, 0.2276], ["S", "18h", 0.1664, 0.8336, 0.5615]], "relaxed_in": "r²SCAN+rVV10", "starting_structure": "a calculated one from the Alexandria database"}, "values": {"filled_shells": {"Cs 5p": {"electrons_per_atom": 5.9, "centre_eV": -10.62, "lower_mark_eV": -11.2, "upper_mark_eV": -10.2}, "Y 4d": {"electrons_per_atom": 1.8, "centre_eV": null, "lower_mark_eV": null, "upper_mark_eV": -2.4}, "Pa 6d": {"electrons_per_atom": 2.5, "centre_eV": null, "lower_mark_eV": null, "upper_mark_eV": -2.7}, "Pa 5f": {"electrons_per_atom": 1.8, "centre_eV": -1.8, "lower_mark_eV": -4.2, "upper_mark_eV": -0.5}, "S 3p": {"electrons_per_atom": 4.9, "centre_eV": -4.22, "lower_mark_eV": -5.3, "upper_mark_eV": -3.3}}, "states_at_the_fermi_level_per_eV_per_atom": 0.45, "mean_states_per_eV_per_atom_in_ranges_from_the_fermi_level": {"−1.5 to 0 eV": 0.085, "−0.3 to 0 eV": 0.2, "0 to 0.3 eV": 0.56, "0 to 1.5 eV": 0.85}, "shares_at_the_fermi_level_percent": {"Pa 5f": 37, "Y 4d": 31, "Pa 6d": 11, "S 3p": 5, "the rest": 17}, "states_at_the_fermi_level_per_eV_per_atom_of_its_element": {"Y 4d": 0.74, "Pa 6d": 0.79, "Pa 5f": 2.64, "S 3p": 0.047}}, "ground_state": {"method": "r²SCAN+rVV10", "program": "our DFT code", "energy_above_hull_meV_per_atom": 19, "magnetic_order": "antiferromagnetic", "kind_of_order_is_decided_in_this_method": false}, "notes_on_the_results": {"notes": ["Part of Y 4d lies far down, among the s bands, which pull its lower mark down to −13.4 eV, and can pull its centre too, which comes out at −5.25 eV, so neither is given as a value.", "Part of Pa 6d lies far down, among the s bands, which pull its lower mark down to −14.2 eV, and can pull its centre too, which comes out at −6.13 eV, so neither is given as a value.", "Within 1.5 eV of the Fermi level the density of states, per eV and atom and averaged over about 0.1 eV, is highest (1.54) at +0.95 eV. It stays above half of that from +0.78 to +1.28 eV. Unaveraged, it is under 0.002, as in a gap or a very light band, from about −2.99 to −0.74 eV.", "The remaining notes are on the crystal's structure and ground state.", "The ground state's moments on protactinium are the spins alone, without the orbital moments that spin–orbit coupling brings. The real moments on protactinium, and their order, may be quite different, or they may vanish.", "The magnetic order is undecided, since the lowest states are too close to rank with confidence.", "The ground state's Fermi level lies about 0.4 eV above a gap of about 0.3 eV, with 2 electrons between them for every 32 atoms. r²SCAN puts the filled 5f levels of protactinium too high and the empty ones too low, which can close a gap."]}, "run_times": {"this_property": ["Our DFT code, r²SCAN+rVV10 single point with density of states (32 atoms, 5×5×5 k-mesh, 10×10×10 k-mesh for the density of states, spin-polarised): 2.8 min on 16 vCPUs (AMD EPYC)."]}}